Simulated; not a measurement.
{"formula": "ZnGa4As4S", "space_group": "R3m", "property": "point defect", "of": {"defect": "As on S's site"}, "method": {"name": "DD-RSH-CAM supercell at one k-point, with the atoms held where r²SCAN left them after a search in PBEsol, and corrected for its size", "program": "VASP 6.6.1, with our DFT code for the band gap and the permittivities, and pydefect 0.10.1 for the correction"}, "notes": ["Charges from +1 to −1 were calculated, in a supercell of 70 atoms whose images lie 10.5 Å apart. There, at one mean-value k-point, away from Γ, VASP relaxed ten defect structures with PBEsol, and then, with r²SCAN, the best at each charge that the defect held. A relaxation stops, often at its first step in the second functional, once it is predicted to gain under 4 meV more in the first or 8 meV in the second, and that gain is counted. One that runs out of steps may have up to 50 meV left. The size correction (after Kumagai and Oba) uses a static permittivity of 12.3 to 12.8 by axis.", "Only the nearest neighbours are listed, so longer bonds may be left out.", "A shallow level's depth isn't the hybrid's own, since the model takes its mass and permittivity from the study in r²SCAN."], "caution": "Some of these results are doubtful; see the notes after them.", "values": {"host_band_gap_eV": 1.61, "stable_charges": [0, -1], "transition_levels": [{"charges": "0/-1", "above_valence_band_eV": 0.04, "below_conduction_band_eV": 1.58, "kind": "shallow acceptor"}]}, "structure": {"cell": {"a": 3.977, "c": 48.6}, "sites": [["Zn", "3a", 0, 0, 0], ["Ga", "3a", 0, 0, 0.1994], ["Ga", "3a", 0, 0, 0.3978], ["Ga", "3a", 0, 0, 0.6003], ["Ga", "3a", 0, 0, 0.7985], ["As", "3a", 0, 0, 0.1486], ["As", "3a", 0, 0, 0.5496], ["As", "3a", 0, 0, 0.7477], ["As", "3a", 0, 0, 0.9505], ["S", "3a", 0, 0, 0.3501]], "relaxed_in": "r²SCAN", "starting_structure": "a calculated one, made by putting other elements into a structure from the Materials Project or the Crystallography Open Database and relaxing it with the learned potential PET-OMat"}, "ground_state": {"method": "r²SCAN", "program": "our DFT code", "energy_above_hull_meV_per_atom": 22, "magnetic_order": "none"}, "notes_on_the_results": {"notes": ["VASP then ran DD-RSH-CAM on two of the defect's structures and on the perfect cell, with the atoms held. Those are the states that were stable in r²SCAN or might become so, and the hybrid hasn't tested any other charge. The valence-band top is the perfect cell's highest level, moved by r²SCAN's step from its k-point to the true top, and the gap of 1.6 eV is DD-RSH-CAM's by our DFT code. DD-RSH-CAM's share of exact exchange falls from 100% at short range to 10% at long range, which is the inverse of the crystal's electronic permittivity, and is half way between at 0.4 Å.", "As the Fermi level rises through the gap, the defect's charge goes from 0 to −1. (0/−1) is shallow: no deeper state of its hole was found, and a hydrogen-like model with a calculated band mass of 0.43 free-electron masses binds it by roughly 0.037 eV. No positive state was found to be stable in the gap.", "Counting from the valence-band top, the study from r²SCAN's energies, in HSE06's gap of 1.4 eV, has (0/−1) shallow, about 0.037 eV from the valence-band top by a hydrogen-like model.", "At a charge of −1, it has 1 Ga at 2.35 Å and 3 Zn at 2.42 Å, where S had 1 Ga at 2.32 Å and 3 Zn at 2.44 Å.", "In DD-RSH-CAM some of the charge is in a band at a charge of 0, so that state is left out.", "These further numbers aren't settled. A state at a charge of 0 isn't counted, since some of the charge is in a band. If it is counted, then by DD-RSH-CAM's own states, at 0 and −1, (0/−1) lies 0.10 eV above the valence-band top. The energy of so spread a hole depends on the cell. At its one k-point, the perfect crystal's highest filled level lies 0.22 eV below the valence-band top, and the hole gains up to 0.16 eV by exchange with itself.", "The remaining notes are on the crystal's structure and ground state.", "At its size, the gap in r²SCAN is typically 20 to 40% too narrow, by our tests, and can be under half the real one."], "on_the_method": {"known_error": "This sort of defect wasn't checked systematically, but donors' levels deeper than 0.1 eV were 0.4 eV from measured ones on average, and anion vacancies' 0.2 eV."}}, "run_times": {"this_property": ["Our DFT code, r²SCAN DFPT permittivity and Born charges with their ground state (10 atoms, 121 k-points, 484-point k-mesh for the density and further k-points of its own for the field's response): 2.3 min on 16 vCPUs (AMD EPYC).", "Our DFT code, RPA@r²SCAN dielectric matrix at one q-point with its ground state (10 atoms, 4 k-points, 926 empty bands, 150 eV screening cutoff): 12 s on 16 vCPUs (AMD EPYC).", "Our DFT code, DD-RSH-CAM single point (10 atoms, 100 k-points): 69 s on 16 vCPUs (Intel Xeon 6975P-C).", "Our DFT code, DD-RSH-CAM's screened stand-in single point with band energies (10 atoms, 100 k-points, bands at 2 k-points): 2.4 min on 16 vCPUs (AMD EPYC).", "Our DFT code, r²SCAN single point (10 atoms, 49 k-points): 7 s on 4 vCPUs (Intel Xeon 6975P-C).", "Our DFT code, HSE06 single point with band energies (10 atoms, 100 k-points, bands at 2 k-points): 1.9 min on 16 vCPUs (AMD EPYC).", "Our DFT code, r²SCAN single point with band energies (10 atoms, 100 k-points, bands at 4 k-points): 11 s on 4 vCPUs (AMD EPYC).", "Our DFT code, r²SCAN DFPT Γ-point phonons, permittivity and Born charges with their ground state (10 atoms, 121 k-points, 484-point k-mesh for the density and further k-points of its own for the field's response): 3.0 min on 16 vCPUs (AMD EPYC).", "pydefect, finite-size charge corrections, 10 runs: 2 to 3 s each on 4 vCPUs, summing to 22 s.", "Its runs, timed or not, include those on the perfect crystal, and the semilocal search for the defect's structures."]}}